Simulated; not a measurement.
{"formula": "PbMg2Cl6", "space_group": "P-31m", "property": "electric field gradients and quadrupole couplings", "method": {"name": "r²SCAN+rVV10", "program": "dft", "known_error": "In our tests on 74 crystals, 83 quadrupole couplings of various elements lay typically 10% from the measured ones, and within 25% four times in five, though small ones can be far off."}, "notes": ["The gradients are for atoms at rest. Vzz is the tensor's principal value of largest size. A coupling is the size of eQVzz/h, for the isotope's tabulated quadrupole moment Q (Stone, IAEA, INDC(NDS)-0833, 2021).", "Spin–orbit coupling is left out, which can move the gradients at and beside Pb. In our tests it moved some heavy elements' by next to nothing, and Bi's in Bi₂Se₃ by over half.", "We haven't compared a gradient at Pb with measurement, so the known error doesn't cover it.", "The remaining notes are on the crystal's structure and ground state.", "Without spin–orbit coupling, the gap in r²SCAN+rVV10 of a halide of Tl or Pb is typically about 10% too narrow.", "With spin–orbit coupling a gap in r²SCAN+rVV10 is usually too narrow, so it needn't be nearer the real one than the gap without."], "structure": {"cell": {"a": 6.466, "c": 6.155}, "sites": [["Pb", "1a", 0, 0, 0], ["Mg", "2d", "1/3", "2/3", 0.5], ["Cl", "6k", 0.3659, 0, 0.2706]], "relaxed_in": "r²SCAN+rVV10", "starting_structure": "a calculated one from the Alexandria database"}, "values": {"sites": {"Pb": {"Vzz_1e21_V_per_m2": -2.44, "asymmetry": 0.0}, "Mg": {"Vzz_1e21_V_per_m2": 0.059, "asymmetry": 0.0, "isotope": "25Mg", "quadrupole_coupling_size_MHz": 0.284, "highest_NQR_line_MHz": 0.085}, "Cl": {"Vzz_1e21_V_per_m2": -7.11, "asymmetry": 0.58, "Vzz_axis": "at 81° to its shortest bond (to Mg)", "isotope": "35Cl", "quadrupole_coupling_size_MHz": 14.0, "highest_NQR_line_MHz": 7.4}}}, "ground_state": {"method": "r²SCAN+rVV10", "program": "dft", "energy_above_hull_meV_per_atom": 23, "magnetic_order": "none"}, "notes_on_the_results": {"notes": ["By Löwdin's projections, Cl's p orbital along the axis of Vzz holds 1.96 electrons, and the two across it 1.86 each on average. These counts move charge from anions to cations, so they compare only between sites with like neighbours, and to about 0.03 electron. In our tests an imbalance of under 0.2 electron followed the gradient poorly."]}, "run_times": {"this_property": ["r²SCAN+rVV10 single point with electric field gradients (9 atoms, 6×6×6 k-mesh): 16 s on 4 vCPUs (Intel Xeon).", "r²SCAN+rVV10 single point (9 atoms, 6×6×6 k-mesh): 9 s on 4 vCPUs (AMD EPYC).", "Together these used 1.7 vCPU-minutes."]}}